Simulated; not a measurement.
{"material": "amorphous Hf₀.₈Mg₀.₂O₁.₁N₀.₄₇ on GaN", "family": "amorphous insulators on GaN and silicon carbide", "design": {"channel": "GaN", "host": "Hf", "guest": "Mg", "share": 0.2, "nitrogen": 0.3}, "what": "one periodic stack of amorphous Hf₀.₈Mg₀.₂O₁.₁N₀.₄₇ and GaN(0001), with two interfaces", "formula": "Ga120Hf36Mg9H18N144O54", "method": "Quenched from the melt with the learned potential PET-MAD, and partly relaxed in r²SCAN with the channel's inner planes held. The barriers use this stack's line-up, HSE06 edges for the channel, and dielectric-dependent PBE0 edges for the vibrating glass. The channel is two mirrored halves, whose backs are capped with hydrogen and face each other across a gap.", "check_against_measurements": {"summary": "Barriers for holes were compared with 18 photoemission values from three groups, mostly of simple oxides on GaN. A change of insulator within one group's values was 0.63 eV off, against 1.03 eV for predicting no change, but among the metal oxides alone it was hardly better than predicting no change. Barriers for electrons failed the same check (1.6 eV off, no better than no change), and oxynitrides, the interface's own dipole and the other properties are unchecked.", "properties": {"barrier for holes": {"bar": "missed, with an error in a change of 0.63 eV, where 0.5 was allowed and predicting no change gives 1.03", "least_change_taken_as_resolved": "0.65 eV"}}, "failed": {"barrier for electrons": "an error in a change of 1.63 eV, against a bar of 0.50 and 1.60 for predicting no change"}}, "known_limit": "Against 12 measured cases on GaN and SiC, ten of this method's conduction edges were within about 0.8 eV, as often high as low. MgO's was about 3 eV too low, and that of an oxide of Al and Ti 1.5 eV too high. So a change in the barrier for electrons between insulators was no better than predicting none.", "caveats": ["By our own rule, a cell is partly crystallised if its cations' strongest Bragg peak is over half a perfect crystal's. Glassy ones have 0.15 to 0.4 of it, and some lie between.", "The hybrid's gaps of these glasses can miss those of real films by about 2 eV either way. Silica's is 9.9 eV against a measured 8.9 (Afanas'ev and Stesmans, 2000), and MgO's barriers on GaN are 2.3 eV for holes and 0.1 for electrons, against a measured 1.2 and 2.8 (Supardan and colleagues, 2019)."], "against_photoemission": "This very pair wasn't compared. In the check's HfO₂ on GaN, the barrier for holes is 0.31 eV above the median of 2 series of measurements (whose values span 1.3 eV). Nitrogen moves the valence edge, and this design may miss by another amount.", "quench_ps": 13.8, "partly_crystallised": false, "strongest_bragg_peak_of_the_cations": 0.247, "barriers_ev": {"electrons": 1.403, "holes": -0.076}, "r2scan_gap_at_one_k_point_ev": 1.693, "largest_force_left_ev_angstrom": 0.111, "structure_from_learned_potential": {"lattice_angstrom": [[9.567, 5.524, 0.0], [-9.567, 5.524, 0.0], [0.0, 0.0, 44.982]], "sites_fractional": [["Ga", 0.998, 0.4995, 0.6209], ["Ga", 0.1641, 0.8301, 0.6245], ["Ga", 0.9983, 0.9967, 0.6223], ["Ga", 0.1647, 0.3291, 0.623], ["Ga", 0.3275, 0.6608, 0.6228], ["Ga", 0.3319, 0.1629, 0.6244], ["Ga", 0.497, 0.4951, 0.6264], ["Ga", 0.6613, 0.8266, 0.6214], ["Ga", 0.4949, 0.9971, 0.6226], ["Ga", 0.6619, 0.33, 0.6252], ["Ga", 0.8266, 0.6621, 0.625], ["Ga", 0.8296, 0.1638, 0.6213], ["N", 0.1644, 0.6655, 0.6086], ["N", 0.3277, 0.9968, 0.6088], ["N", 0.1647, 0.1626, 0.6094], ["N", 0.332, 0.4954, 0.6097], ["N", 0.4961, 0.8286, 0.6088], ["N", 0.4969, 0.3305, 0.6101], ["N", 0.6613, 0.6605, 0.6097], ["N", 0.83, 0.9958, 0.6096], ["N", 0.6633, 0.1647, 0.6092], ["N", 0.8285, 0.4976, 0.6099], ["N", 0.9948, 0.8282, 0.6101], ["N", 0.9986, 0.3308, 0.6091], ["Ga", 0.167, 0.6675, 0.5655], ["Ga", 0.3322, 0.9997, 0.5658], ["Ga", 0.1673, 0.1663, 0.5659], ["Ga", 0.3341, 0.4996, 0.5662], ["Ga", 0.4991, 0.8328, 0.5655], ["Ga", 0.4996, 0.3332, 0.5666], ["Ga", 0.6658, 0.6649, 0.5661], ["Ga", 0.8331, 0.9993, 0.5655], ["Ga", 0.6657, 0.1669, 0.5658], ["Ga", 0.8319, 0.4998, 0.5661], ["Ga", 0.9995, 0.832, 0.5663], ["Ga", 0.0005, 0.3333, 0.5654], ["N", 0.0, 0.5, 0.5518], ["N", 0.1667, 0.8333, 0.5518], ["N", 0.0, 0.0, 0.5518], ["N", 0.1667, 0.3333, 0.5518], ["N", 0.3333, 0.6667, 0.5518], ["N", 0.3333, 0.1667, 0.5518], ["N", 0.5, 0.5, 0.5518], ["N", 0.6667, 0.8333, 0.5518], ["N", 0.5, 0.0, 0.5518], ["N", 0.6667, 0.3333, 0.5518], ["N", 0.8333, 0.6667, 0.5518], ["N", 0.8333, 0.1667, 0.5518], ["Ga", 0.0, 0.5, 0.5083], ["Ga", 0.1667, 0.8333, 0.5083], ["Ga", 0.0, 0.0, 0.5083], ["Ga", 0.1667, 0.3333, 0.5083], ["Ga", 0.3333, 0.6667, 0.5083], ["Ga", 0.3333, 0.1667, 0.5083], ["Ga", 0.5, 0.5, 0.5083], ["Ga", 0.6667, 0.8333, 0.5083], ["Ga", 0.5, 0.0, 0.5083], ["Ga", 0.6667, 0.3333, 0.5083], ["Ga", 0.8333, 0.6667, 0.5083], ["Ga", 0.8333, 0.1667, 0.5083], ["N", 0.1667, 0.6667, 0.494], ["N", 0.3333, 1.0, 0.494], ["N", 0.1667, 0.1667, 0.494], ["N", 0.3333, 0.5, 0.494], ["N", 0.5, 0.8333, 0.494], ["N", 0.5, 0.3333, 0.494], ["N", 0.6667, 0.6667, 0.494], ["N", 0.8333, 1.0, 0.494], ["N", 0.6667, 0.1667, 0.494], ["N", 0.8333, 0.5, 0.494], ["N", 0.0, 0.8333, 0.494], ["N", 1.0, 0.3333, 0.494], ["Ga", 0.1667, 0.6667, 0.4505], ["Ga", 0.3333, 1.0, 0.4505], ["Ga", 0.1667, 0.1667, 0.4505], ["Ga", 0.3333, 0.5, 0.4505], ["Ga", 0.5, 0.8333, 0.4505], ["Ga", 0.5, 0.3333, 0.4505], ["Ga", 0.6667, 0.6667, 0.4505], ["Ga", 0.8333, 1.0, 0.4505], ["Ga", 0.6667, 0.1667, 0.4505], ["Ga", 0.8333, 0.5, 0.4505], ["Ga", 0.0, 0.8333, 0.4505], ["Ga", 1.0, 0.3333, 0.4505], ["N", 0.0, 0.5, 0.4363], ["N", 0.1667, 0.8333, 0.4363], ["N", 0.0, 0.0, 0.4363], ["N", 0.1667, 0.3333, 0.4363], ["N", 0.3333, 0.6667, 0.4363], ["N", 0.3333, 0.1667, 0.4363], ["N", 0.5, 0.5, 0.4363], ["N", 0.6667, 0.8333, 0.4363], ["N", 0.5, 0.0, 0.4363], ["N", 0.6667, 0.3333, 0.4363], ["N", 0.8333, 0.6667, 0.4363], ["N", 0.8333, 0.1667, 0.4363], ["Ga", 0.0, 0.5, 0.3928], ["Ga", 0.1667, 0.8333, 0.3928], ["Ga", 0.0, 0.0, 0.3928], ["Ga", 0.1667, 0.3333, 0.3928], ["Ga", 0.3333, 0.6667, 0.3928], ["Ga", 0.3333, 0.1667, 0.3928], ["Ga", 0.5, 0.5, 0.3928], ["Ga", 0.6667, 0.8333, 0.3928], ["Ga", 0.5, 0.0, 0.3928], ["Ga", 0.6667, 0.3333, 0.3928], ["Ga", 0.8333, 0.6667, 0.3928], ["Ga", 0.8333, 0.1667, 0.3928], ["N", 0.1667, 0.6667, 0.3786], ["N", 0.3333, 1.0, 0.3786], ["N", 0.1667, 0.1667, 0.3786], ["N", 0.3333, 0.5, 0.3786], ["N", 0.5, 0.8333, 0.3786], ["N", 0.5, 0.3333, 0.3786], ["N", 0.6667, 0.6667, 0.3786], ["N", 0.8333, 1.0, 0.3786], ["N", 0.6667, 0.1667, 0.3786], ["N", 0.8333, 0.5, 0.3786], ["N", 0.0, 0.8333, 0.3786], ["N", 1.0, 0.3333, 0.3786], ["H", 0.3333, 1.0, 0.3559], ["H", 0.1667, 0.1667, 0.3559], ["H", 0.3333, 0.5, 0.3559], ["H", 0.5, 0.8333, 0.3559], ["H", 0.6667, 0.6667, 0.3559], ["H", 0.6667, 0.1667, 0.3559], ["H", 0.8333, 0.5, 0.3559], ["H", 0.0, 0.8333, 0.3559], ["H", 1.0, 0.3333, 0.3559], ["Ga", 0.0005, 0.4957, 0.9996], ["Ga", 0.1612, 0.8344, 0.9995], ["Ga", 0.0008, 0.0028, 0.0012], ["Ga", 0.1685, 0.3342, 0.0005], ["Ga", 0.3352, 0.6672, 0.0001], ["Ga", 0.3344, 0.1665, 0.0011], ["Ga", 0.5029, 0.5013, 0.0014], ["Ga", 0.6687, 0.8361, 0.9984], ["Ga", 0.5001, 0.0013, 0.0023], ["Ga", 0.6685, 0.333, 0.0003], ["Ga", 0.8345, 0.6669, 0.0013], ["Ga", 0.832, 0.1633, 0.9999], ["N", 0.1654, 0.6665, 0.0134], ["N", 0.3307, 0.9989, 0.0148], ["N", 0.1688, 0.1686, 0.0144], ["N", 0.3351, 0.5008, 0.0145], ["N", 0.5025, 0.8344, 0.014], ["N", 0.5018, 0.3328, 0.0143], ["N", 0.668, 0.6699, 0.0138], ["N", 0.8326, 0.9986, 0.0144], ["N", 0.6679, 0.1673, 0.0145], ["N", 0.8353, 0.4984, 0.0142], ["N", 0.9976, 0.835, 0.0149], ["N", 0.0002, 0.3304, 0.0139], ["Ga", 0.1664, 0.6667, 0.0573], ["Ga", 0.3325, 0.9996, 0.0581], ["Ga", 0.167, 0.1671, 0.058], ["Ga", 0.3335, 0.5003, 0.058], ["Ga", 0.5007, 0.8331, 0.0577], ["Ga", 0.5005, 0.3331, 0.058], ["Ga", 0.6671, 0.6678, 0.0577], ["Ga", 0.8329, 0.9995, 0.0578], ["Ga", 0.6673, 0.1672, 0.058], ["Ga", 0.8339, 0.4996, 0.0578], ["Ga", 0.0, 0.8336, 0.0581], ["Ga", 0.0, 0.333, 0.0577], ["N", 0.0, 0.5, 0.072], ["N", 0.1667, 0.8333, 0.072], ["N", 0.0, 0.0, 0.072], ["N", 0.1667, 0.3333, 0.072], ["N", 0.3333, 0.6667, 0.072], ["N", 0.3333, 0.1667, 0.072], ["N", 0.5, 0.5, 0.072], ["N", 0.6667, 0.8333, 0.072], ["N", 0.5, 0.0, 0.072], ["N", 0.6667, 0.3333, 0.072], ["N", 0.8333, 0.6667, 0.072], ["N", 0.8333, 0.1667, 0.072], ["Ga", 0.0, 0.5, 0.1155], ["Ga", 0.1667, 0.8333, 0.1155], ["Ga", 0.0, 0.0, 0.1155], ["Ga", 0.1667, 0.3333, 0.1155], ["Ga", 0.3333, 0.6667, 0.1155], ["Ga", 0.3333, 0.1667, 0.1155], ["Ga", 0.5, 0.5, 0.1155], ["Ga", 0.6667, 0.8333, 0.1155], ["Ga", 0.5, 0.0, 0.1155], ["Ga", 0.6667, 0.3333, 0.1155], ["Ga", 0.8333, 0.6667, 0.1155], ["Ga", 0.8333, 0.1667, 0.1155], ["N", 0.1667, 0.6667, 0.1297], ["N", 0.3333, 1.0, 0.1297], ["N", 0.1667, 0.1667, 0.1297], ["N", 0.3333, 0.5, 0.1297], ["N", 0.5, 0.8333, 0.1297], ["N", 0.5, 0.3333, 0.1297], ["N", 0.6667, 0.6667, 0.1297], ["N", 0.8333, 1.0, 0.1297], ["N", 0.6667, 0.1667, 0.1297], ["N", 0.8333, 0.5, 0.1297], ["N", 0.0, 0.8333, 0.1297], ["N", 1.0, 0.3333, 0.1297], ["Ga", 0.1667, 0.6667, 0.1732], ["Ga", 0.3333, 1.0, 0.1732], ["Ga", 0.1667, 0.1667, 0.1732], ["Ga", 0.3333, 0.5, 0.1732], ["Ga", 0.5, 0.8333, 0.1732], ["Ga", 0.5, 0.3333, 0.1732], ["Ga", 0.6667, 0.6667, 0.1732], ["Ga", 0.8333, 1.0, 0.1732], ["Ga", 0.6667, 0.1667, 0.1732], ["Ga", 0.8333, 0.5, 0.1732], ["Ga", 0.0, 0.8333, 0.1732], ["Ga", 1.0, 0.3333, 0.1732], ["N", 0.0, 0.5, 0.1874], ["N", 0.1667, 0.8333, 0.1874], ["N", 0.0, 0.0, 0.1874], ["N", 0.1667, 0.3333, 0.1874], ["N", 0.3333, 0.6667, 0.1874], ["N", 0.3333, 0.1667, 0.1874], ["N", 0.5, 0.5, 0.1874], ["N", 0.6667, 0.8333, 0.1874], ["N", 0.5, 0.0, 0.1874], ["N", 0.6667, 0.3333, 0.1874], ["N", 0.8333, 0.6667, 0.1874], ["N", 0.8333, 0.1667, 0.1874], ["Ga", 0.0, 0.5, 0.231], ["Ga", 0.1667, 0.8333, 0.231], ["Ga", 0.0, 0.0, 0.231], ["Ga", 0.1667, 0.3333, 0.231], ["Ga", 0.3333, 0.6667, 0.231], ["Ga", 0.3333, 0.1667, 0.231], ["Ga", 0.5, 0.5, 0.231], ["Ga", 0.6667, 0.8333, 0.231], ["Ga", 0.5, 0.0, 0.231], ["Ga", 0.6667, 0.3333, 0.231], ["Ga", 0.8333, 0.6667, 0.231], ["Ga", 0.8333, 0.1667, 0.231], ["N", 0.1667, 0.6667, 0.2452], ["N", 0.3333, 1.0, 0.2452], ["N", 0.1667, 0.1667, 0.2452], ["N", 0.3333, 0.5, 0.2452], ["N", 0.5, 0.8333, 0.2452], ["N", 0.5, 0.3333, 0.2452], ["N", 0.6667, 0.6667, 0.2452], ["N", 0.8333, 1.0, 0.2452], ["N", 0.6667, 0.1667, 0.2452], ["N", 0.8333, 0.5, 0.2452], ["N", 0.0, 0.8333, 0.2452], ["N", 1.0, 0.3333, 0.2452], ["H", 0.3333, 1.0, 0.2679], ["H", 0.1667, 0.1667, 0.2679], ["H", 0.3333, 0.5, 0.2679], ["H", 0.5, 0.8333, 0.2679], ["H", 0.6667, 0.6667, 0.2679], ["H", 0.6667, 0.1667, 0.2679], ["H", 0.8333, 0.5, 0.2679], ["H", 0.0, 0.8333, 0.2679], ["H", 1.0, 0.3333, 0.2679], ["N", 0.1485, 0.8185, 0.6667], ["Hf", 0.9899, 0.6518, 0.7616], ["N", 0.7237, 0.5907, 0.8461], ["O", 0.9872, 0.9269, 0.9052], ["O", 0.4106, 0.2897, 0.7747], ["O", 0.6081, 0.5435, 0.789], ["N", 0.1456, 0.4813, 0.717], ["O", 0.6032, 0.4747, 0.7266], ["O", 0.8129, 0.676, 0.6667], ["O", 0.7565, 0.857, 0.7902], ["N", 0.5017, 0.4923, 0.6694], ["O", 0.192, 0.0904, 0.8485], ["O", 0.6039, 0.1961, 0.7781], ["Hf", 0.1519, 0.0056, 0.9323], ["Mg", 0.8772, 0.3874, 0.8119], ["Hf", 0.0673, 0.5807, 0.871], ["O", 0.9477, 0.1806, 0.8493], ["Hf", 0.5023, 0.5037, 0.8292], ["Hf", 0.6908, 0.5152, 0.9328], ["O", 0.8142, 0.0768, 0.7622], ["O", 0.9128, 0.1865, 0.9064], ["Mg", 0.3601, 0.1897, 0.8743], ["O", 0.4826, 0.0096, 0.961], ["O", 0.6891, 0.0181, 0.8271], ["Hf", 0.8224, 0.9964, 0.6889], ["Hf", 0.8172, 0.7192, 0.8083], ["Hf", 0.6641, 0.1057, 0.7443], ["O", 0.3325, 0.1753, 0.9586], ["O", 0.1721, 0.3145, 0.6648], ["N", 0.1573, 0.5807, 0.8303], ["O", 0.3295, 0.8142, 0.7136], ["Hf", 0.2047, 0.7729, 0.8167], ["Hf", 0.2365, 0.1649, 0.8081], ["Mg", 0.5599, 0.814, 0.8104], ["N", 0.9916, 0.6569, 0.7164], ["Hf", 0.3084, 0.4869, 0.6907], ["O", 0.6508, 0.6526, 0.9096], ["N", 0.3981, 0.6092, 0.7844], ["Hf", 0.6477, 0.6433, 0.6985], ["O", 0.1495, 0.9869, 0.7139], ["Hf", 0.3615, 0.9006, 0.8747], ["N", 0.5458, 0.6913, 0.8458], ["Hf", 0.3255, 0.9843, 0.689], ["O", 0.6795, 0.8506, 0.9556], ["Hf", 0.715, 0.7543, 0.8693], ["O", 0.5058, 0.3436, 0.8507], ["O", 0.2234, 0.2111, 0.9038], ["Mg", 0.1229, 0.2724, 0.8731], ["Hf", 0.7694, 0.1189, 0.8723], ["O", 0.1917, 0.3547, 0.9586], ["Hf", 0.4836, 0.8229, 0.6841], ["O", 0.0164, 0.7481, 0.8055], ["Hf", 0.0155, 0.3012, 0.7449], ["Mg", 0.0523, 0.9107, 0.8635], ["O", 0.6591, 0.8267, 0.6647], ["Hf", 0.4254, 0.4689, 0.7563], ["O", 0.898, 0.4916, 0.8471], ["O", 0.3598, 0.5168, 0.9142], ["O", 0.8357, 0.1662, 0.6637], ["N", 0.8213, 0.8396, 0.7131], ["Hf", 0.8347, 0.3291, 0.6838], ["O", 0.3218, 0.3225, 0.7151], ["O", 0.0009, 0.4753, 0.9571], ["O", 0.1092, 0.4375, 0.8908], ["Hf", 0.8978, 0.1049, 0.8074], ["Hf", 0.7115, 0.418, 0.8659], ["N", 0.3453, 0.6778, 0.9579], ["Hf", 0.5175, 0.1615, 0.9308], ["O", 0.6486, 0.9756, 0.7108], ["O", 0.8811, 0.8695, 0.8412], ["N", 0.3158, 0.6452, 0.6651], ["O", 0.9941, 0.4931, 0.6628], ["O", 0.6728, 0.1874, 0.904], ["Hf", 0.8544, 0.0159, 0.9322], ["N", 0.8255, 0.2858, 0.7271], ["O", 0.8847, 0.754, 0.7627], ["Hf", 0.1673, 0.1588, 0.6916], ["O", 0.3313, 0.035, 0.8], ["Hf", 0.3773, 0.7302, 0.7528], ["N", 0.1576, 0.7972, 0.8609], ["N", 0.6665, 0.3293, 0.6679], ["N", 0.4719, 0.6435, 0.7204], ["O", 0.9919, 0.1307, 0.7186], ["Hf", 0.1794, 0.5075, 0.9324], ["Hf", 0.3183, 0.8379, 0.9397], ["Mg", 0.9909, 0.6478, 0.9385], ["O", 0.1519, 0.6686, 0.9151], ["O", 0.4735, 0.1343, 0.7208], ["N", 0.145, 0.8446, 0.9575], ["O", 0.5126, 0.9152, 0.7695], ["Hf", 0.5061, 0.3193, 0.6914], ["O", 0.7138, 0.2492, 0.8407], ["Hf", 0.5369, 0.0816, 0.8186], ["O", 0.5125, 0.3325, 0.9118], ["Mg", 0.8385, 0.3072, 0.9334], ["O", 0.215, 0.3657, 0.7628], ["N", 0.4437, 0.8257, 0.9051], ["Mg", 0.401, 0.1179, 0.761], ["Hf", 0.9838, 0.8064, 0.6923], ["O", 0.5165, 0.4972, 0.9599], ["O", 0.4147, 0.8704, 0.8295], ["N", 0.0458, 0.0674, 0.7869], ["Hf", 0.8947, 0.9381, 0.7556], ["O", 0.1961, 0.7102, 0.7705], ["N", 0.4692, 0.9724, 0.6635], ["Hf", 0.1378, 0.6366, 0.6918], ["O", 0.9932, 0.0036, 0.6652], ["O", 0.7314, 0.9345, 0.8924], ["Hf", 0.3488, 0.3492, 0.9346], ["O", 0.4635, 0.0922, 0.8582], ["Mg", 0.6428, 0.3969, 0.7697], ["Hf", 0.5123, 0.7154, 0.9277], ["O", 0.8229, 0.1481, 0.9591], ["N", 0.8324, 0.5035, 0.9056], ["O", 0.8386, 0.4853, 0.78], ["N", 0.2746, 0.3572, 0.8287], ["N", 0.9857, 0.3105, 0.7913], ["O", 0.0099, 0.0296, 0.9597], ["N", 0.3282, 0.0101, 0.9105], ["Hf", 0.2008, 0.4558, 0.8039], ["O", 0.8355, 0.6464, 0.9607], ["O", 0.6687, 0.3274, 0.958], ["N", 0.331, 0.1583, 0.6677]]}, "structure_after_r2scan": {"lattice_angstrom": [[9.567, 5.524, 0.0], [-9.567, 5.524, 0.0], [0.0, 0.0, 44.982]], "sites_fractional": [["Ga", 0.0039, 0.5039, 0.6208], ["Ga", 0.1693, 0.8334, 0.6248], ["Ga", 0.0036, 0.0003, 0.6227], ["Ga", 0.17, 0.3321, 0.6231], ["Ga", 0.3332, 0.6636, 0.6233], ["Ga", 0.3379, 0.1663, 0.6248], ["Ga", 0.5031, 0.4985, 0.6267], ["Ga", 0.6678, 0.8306, 0.6216], ["Ga", 0.5001, 0.9999, 0.6229], ["Ga", 0.6688, 0.3334, 0.6257], ["Ga", 0.8326, 0.6661, 0.6249], ["Ga", 0.8349, 0.1674, 0.6218], ["N", 0.1702, 0.669, 0.6086], ["N", 0.333, 0.9999, 0.6088], ["N", 0.1699, 0.1656, 0.6095], ["N", 0.3369, 0.4979, 0.6097], ["N", 0.5017, 0.8315, 0.6089], ["N", 0.5031, 0.3336, 0.6102], ["N", 0.667, 0.6643, 0.6097], ["N", 0.8355, 0.9998, 0.6095], ["N", 0.6687, 0.1677, 0.6093], ["N", 0.834, 0.5013, 0.6097], ["N", 1.0, 0.8319, 0.61], ["N", 0.0037, 0.3341, 0.6092], ["Ga", 0.1679, 0.668, 0.5657], ["Ga", 0.3328, 0.0001, 0.5661], ["Ga", 0.1679, 0.1667, 0.5661], ["Ga", 0.3347, 0.4999, 0.5664], ["Ga", 0.4998, 0.8331, 0.5658], ["Ga", 0.5004, 0.3336, 0.5669], ["Ga", 0.6662, 0.6652, 0.5663], ["Ga", 0.8337, 0.9999, 0.5657], ["Ga", 0.6663, 0.1673, 0.5661], ["Ga", 0.8323, 0.5001, 0.5663], ["Ga", 0.0, 0.8325, 0.5665], ["Ga", 0.0011, 0.3336, 0.5657], ["N", 0.0, 0.5, 0.5518], ["N", 0.1667, 0.8333, 0.5518], ["N", 0.0, 0.0, 0.5518], ["N", 0.1667, 0.3333, 0.5518], ["N", 0.3333, 0.6667, 0.5518], ["N", 0.3333, 0.1667, 0.5518], ["N", 0.5, 0.5, 0.5518], ["N", 0.6667, 0.8333, 0.5518], ["N", 0.5, 0.0, 0.5518], ["N", 0.6667, 0.3333, 0.5518], ["N", 0.8333, 0.6667, 0.5518], ["N", 0.8333, 0.1667, 0.5518], ["Ga", 0.0, 0.5, 0.5083], ["Ga", 0.1667, 0.8333, 0.5083], ["Ga", 0.0, 0.0, 0.5083], ["Ga", 0.1667, 0.3333, 0.5083], ["Ga", 0.3333, 0.6667, 0.5083], ["Ga", 0.3333, 0.1667, 0.5083], ["Ga", 0.5, 0.5, 0.5083], ["Ga", 0.6667, 0.8333, 0.5083], ["Ga", 0.5, 0.0, 0.5083], ["Ga", 0.6667, 0.3333, 0.5083], ["Ga", 0.8333, 0.6667, 0.5083], ["Ga", 0.8333, 0.1667, 0.5083], ["N", 0.1667, 0.6667, 0.494], ["N", 0.3333, 1.0, 0.494], ["N", 0.1667, 0.1667, 0.494], ["N", 0.3333, 0.5, 0.494], ["N", 0.5, 0.8333, 0.494], ["N", 0.5, 0.3333, 0.494], ["N", 0.6667, 0.6667, 0.494], ["N", 0.8333, 1.0, 0.494], ["N", 0.6667, 0.1667, 0.494], ["N", 0.8333, 0.5, 0.494], ["N", 0.0, 0.8333, 0.494], ["N", 1.0, 0.3333, 0.494], ["Ga", 0.1667, 0.6667, 0.4505], ["Ga", 0.3333, 1.0, 0.4505], ["Ga", 0.1667, 0.1667, 0.4505], ["Ga", 0.3333, 0.5, 0.4505], ["Ga", 0.5, 0.8333, 0.4505], ["Ga", 0.5, 0.3333, 0.4505], ["Ga", 0.6667, 0.6667, 0.4505], ["Ga", 0.8333, 1.0, 0.4505], ["Ga", 0.6667, 0.1667, 0.4505], ["Ga", 0.8333, 0.5, 0.4505], ["Ga", 0.0, 0.8333, 0.4505], ["Ga", 1.0, 0.3333, 0.4505], ["N", 0.0, 0.5, 0.4363], ["N", 0.1667, 0.8333, 0.4363], ["N", 0.0, 0.0, 0.4363], ["N", 0.1667, 0.3333, 0.4363], ["N", 0.3333, 0.6667, 0.4363], ["N", 0.3333, 0.1667, 0.4363], ["N", 0.5, 0.5, 0.4363], ["N", 0.6667, 0.8333, 0.4363], ["N", 0.5, 0.0, 0.4363], ["N", 0.6667, 0.3333, 0.4363], ["N", 0.8333, 0.6667, 0.4363], ["N", 0.8333, 0.1667, 0.4363], ["Ga", 0.0, 0.5, 0.3928], ["Ga", 0.1667, 0.8333, 0.3928], ["Ga", 0.0, 0.0, 0.3928], ["Ga", 0.1667, 0.3333, 0.3928], ["Ga", 0.3333, 0.6667, 0.3928], ["Ga", 0.3333, 0.1667, 0.3928], ["Ga", 0.5, 0.5, 0.3928], ["Ga", 0.6667, 0.8333, 0.3928], ["Ga", 0.5, 0.0, 0.3928], ["Ga", 0.6667, 0.3333, 0.3928], ["Ga", 0.8333, 0.6667, 0.3928], ["Ga", 0.8333, 0.1667, 0.3928], ["N", 0.1667, 0.6667, 0.3786], ["N", 0.3333, 1.0, 0.3786], ["N", 0.1667, 0.1667, 0.3786], ["N", 0.3333, 0.5, 0.3786], ["N", 0.5, 0.8333, 0.3786], ["N", 0.5, 0.3333, 0.3786], ["N", 0.6667, 0.6667, 0.3786], ["N", 0.8333, 1.0, 0.3786], ["N", 0.6667, 0.1667, 0.3786], ["N", 0.8333, 0.5, 0.3786], ["N", 0.0, 0.8333, 0.3786], ["N", 1.0, 0.3333, 0.3786], ["H", 0.3333, 1.0, 0.3559], ["H", 0.1667, 0.1667, 0.3559], ["H", 0.3333, 0.5, 0.3559], ["H", 0.5, 0.8333, 0.3559], ["H", 0.6667, 0.6667, 0.3559], ["H", 0.6667, 0.1667, 0.3559], ["H", 0.8333, 0.5, 0.3559], ["H", 0.0, 0.8333, 0.3559], ["H", 1.0, 0.3333, 0.3559], ["Ga", 0.9992, 0.498, 0.9988], ["Ga", 0.1601, 0.8348, 0.9985], ["Ga", 0.9986, 0.0026, 0.9994], ["Ga", 0.1656, 0.3347, 0.0004], ["Ga", 0.3321, 0.6664, 0.9992], ["Ga", 0.3316, 0.1654, 0.0012], ["Ga", 0.5001, 0.5014, 0.0015], ["Ga", 0.6655, 0.8361, 0.9986], ["Ga", 0.497, 0.0004, 0.0022], ["Ga", 0.666, 0.3338, 0.0009], ["Ga", 0.8329, 0.6671, 0.0007], ["Ga", 0.8285, 0.1669, 0.0019], ["N", 0.1638, 0.6672, 0.0134], ["N", 0.3284, 0.9986, 0.015], ["N", 0.1648, 0.1675, 0.014], ["N", 0.3325, 0.5006, 0.0146], ["N", 0.4997, 0.8336, 0.0141], ["N", 0.499, 0.3333, 0.0147], ["N", 0.6665, 0.6703, 0.0139], ["N", 0.8318, 1.0, 0.014], ["N", 0.663, 0.1673, 0.0155], ["N", 0.8341, 0.4994, 0.0143], ["N", 0.9963, 0.8364, 0.0143], ["N", 0.9988, 0.3329, 0.0143], ["Ga", 0.1662, 0.6669, 0.0569], ["Ga", 0.3321, 0.9994, 0.0579], ["Ga", 0.1662, 0.1667, 0.0576], ["Ga", 0.3331, 0.5004, 0.0577], ["Ga", 0.5001, 0.8329, 0.0575], ["Ga", 0.5, 0.3332, 0.0579], ["Ga", 0.667, 0.6678, 0.0575], ["Ga", 0.8331, 0.9993, 0.0575], ["Ga", 0.666, 0.1669, 0.0583], ["Ga", 0.8341, 0.4999, 0.0576], ["Ga", 0.0, 0.8341, 0.0575], ["Ga", 0.0003, 0.334, 0.0577], ["N", 0.0, 0.5, 0.072], ["N", 0.1667, 0.8333, 0.072], ["N", 0.0, 0.0, 0.072], ["N", 0.1667, 0.3333, 0.072], ["N", 0.3333, 0.6667, 0.072], ["N", 0.3333, 0.1667, 0.072], ["N", 0.5, 0.5, 0.072], ["N", 0.6667, 0.8333, 0.072], ["N", 0.5, 0.0, 0.072], ["N", 0.6667, 0.3333, 0.072], ["N", 0.8333, 0.6667, 0.072], ["N", 0.8333, 0.1667, 0.072], ["Ga", 0.0, 0.5, 0.1155], ["Ga", 0.1667, 0.8333, 0.1155], ["Ga", 0.0, 0.0, 0.1155], ["Ga", 0.1667, 0.3333, 0.1155], ["Ga", 0.3333, 0.6667, 0.1155], ["Ga", 0.3333, 0.1667, 0.1155], ["Ga", 0.5, 0.5, 0.1155], ["Ga", 0.6667, 0.8333, 0.1155], ["Ga", 0.5, 0.0, 0.1155], ["Ga", 0.6667, 0.3333, 0.1155], ["Ga", 0.8333, 0.6667, 0.1155], ["Ga", 0.8333, 0.1667, 0.1155], ["N", 0.1667, 0.6667, 0.1297], ["N", 0.3333, 1.0, 0.1297], ["N", 0.1667, 0.1667, 0.1297], ["N", 0.3333, 0.5, 0.1297], ["N", 0.5, 0.8333, 0.1297], ["N", 0.5, 0.3333, 0.1297], ["N", 0.6667, 0.6667, 0.1297], ["N", 0.8333, 1.0, 0.1297], ["N", 0.6667, 0.1667, 0.1297], ["N", 0.8333, 0.5, 0.1297], ["N", 0.0, 0.8333, 0.1297], ["N", 1.0, 0.3333, 0.1297], ["Ga", 0.1667, 0.6667, 0.1732], ["Ga", 0.3333, 1.0, 0.1732], ["Ga", 0.1667, 0.1667, 0.1732], ["Ga", 0.3333, 0.5, 0.1732], ["Ga", 0.5, 0.8333, 0.1732], ["Ga", 0.5, 0.3333, 0.1732], ["Ga", 0.6667, 0.6667, 0.1732], ["Ga", 0.8333, 1.0, 0.1732], ["Ga", 0.6667, 0.1667, 0.1732], ["Ga", 0.8333, 0.5, 0.1732], ["Ga", 0.0, 0.8333, 0.1732], ["Ga", 1.0, 0.3333, 0.1732], ["N", 0.0, 0.5, 0.1874], ["N", 0.1667, 0.8333, 0.1874], ["N", 0.0, 0.0, 0.1874], ["N", 0.1667, 0.3333, 0.1874], ["N", 0.3333, 0.6667, 0.1874], ["N", 0.3333, 0.1667, 0.1874], ["N", 0.5, 0.5, 0.1874], ["N", 0.6667, 0.8333, 0.1874], ["N", 0.5, 0.0, 0.1874], ["N", 0.6667, 0.3333, 0.1874], ["N", 0.8333, 0.6667, 0.1874], ["N", 0.8333, 0.1667, 0.1874], ["Ga", 0.0, 0.5, 0.231], ["Ga", 0.1667, 0.8333, 0.231], ["Ga", 0.0, 0.0, 0.231], ["Ga", 0.1667, 0.3333, 0.231], ["Ga", 0.3333, 0.6667, 0.231], ["Ga", 0.3333, 0.1667, 0.231], ["Ga", 0.5, 0.5, 0.231], ["Ga", 0.6667, 0.8333, 0.231], ["Ga", 0.5, 0.0, 0.231], ["Ga", 0.6667, 0.3333, 0.231], ["Ga", 0.8333, 0.6667, 0.231], ["Ga", 0.8333, 0.1667, 0.231], ["N", 0.1667, 0.6667, 0.2452], ["N", 0.3333, 1.0, 0.2452], ["N", 0.1667, 0.1667, 0.2452], ["N", 0.3333, 0.5, 0.2452], ["N", 0.5, 0.8333, 0.2452], ["N", 0.5, 0.3333, 0.2452], ["N", 0.6667, 0.6667, 0.2452], ["N", 0.8333, 1.0, 0.2452], ["N", 0.6667, 0.1667, 0.2452], ["N", 0.8333, 0.5, 0.2452], ["N", 0.0, 0.8333, 0.2452], ["N", 1.0, 0.3333, 0.2452], ["H", 0.3333, 1.0, 0.2679], ["H", 0.1667, 0.1667, 0.2679], ["H", 0.3333, 0.5, 0.2679], ["H", 0.5, 0.8333, 0.2679], ["H", 0.6667, 0.6667, 0.2679], ["H", 0.6667, 0.1667, 0.2679], ["H", 0.8333, 0.5, 0.2679], ["H", 0.0, 0.8333, 0.2679], ["H", 1.0, 0.3333, 0.2679], ["N", 0.1598, 0.826, 0.6668], ["Hf", 0.0132, 0.6675, 0.7618], ["N", 0.7575, 0.6159, 0.8463], ["O", 0.0023, 0.884, 0.9011], ["O", 0.4342, 0.3073, 0.7753], ["O", 0.6356, 0.5627, 0.7895], ["N", 0.1519, 0.4825, 0.7155], ["O", 0.6189, 0.4853, 0.7265], ["O", 0.8254, 0.6846, 0.6663], ["O", 0.7851, 0.8809, 0.7899], ["N", 0.514, 0.4991, 0.6693], ["O", 0.2155, 0.1127, 0.8483], ["O", 0.6251, 0.2135, 0.7777], ["Hf", 0.1462, 0.9973, 0.9295], ["Mg", 0.906, 0.4077, 0.813], ["Hf", 0.1148, 0.6016, 0.8674], ["O", 0.9718, 0.1932, 0.8508], ["Hf", 0.5307, 0.5273, 0.83], ["Hf", 0.6809, 0.5153, 0.9332], ["O", 0.8402, 0.0984, 0.7628], ["O", 0.9157, 0.216, 0.9105], ["Mg", 0.3832, 0.2051, 0.8751], ["O", 0.4761, 0.0024, 0.9614], ["O", 0.7156, 0.0392, 0.8274], ["Hf", 0.8349, 0.006, 0.6898], ["Hf", 0.8448, 0.7418, 0.8084], ["Hf", 0.6854, 0.1184, 0.745], ["O", 0.3279, 0.1712, 0.9595], ["O", 0.1849, 0.3201, 0.6644], ["N", 0.1965, 0.6115, 0.8267], ["O", 0.3446, 0.8232, 0.7134], ["Hf", 0.2402, 0.808, 0.8145], ["Hf", 0.2629, 0.1849, 0.8075], ["Mg", 0.5858, 0.8339, 0.8109], ["N", 0.0043, 0.6637, 0.7165], ["Hf", 0.3197, 0.4919, 0.6911], ["O", 0.6584, 0.6618, 0.9096], ["N", 0.4289, 0.631, 0.7841], ["Hf", 0.6618, 0.6523, 0.6982], ["O", 0.1603, 0.9935, 0.7139], ["Hf", 0.3941, 0.9237, 0.8743], ["N", 0.5809, 0.7158, 0.8464], ["Hf", 0.3376, 0.9906, 0.6893], ["O", 0.6729, 0.8544, 0.9564], ["Hf", 0.7486, 0.7761, 0.8708], ["O", 0.5312, 0.3703, 0.8533], ["O", 0.2164, 0.2029, 0.9045], ["Mg", 0.1616, 0.2896, 0.8686], ["Hf", 0.7964, 0.1445, 0.8734], ["O", 0.1821, 0.3509, 0.9589], ["Hf", 0.4971, 0.8308, 0.684], ["O", 0.0434, 0.7692, 0.8058], ["Hf", 0.031, 0.309, 0.7461], ["Mg", 0.0816, 0.9213, 0.8603], ["O", 0.6728, 0.8368, 0.6646], ["Hf", 0.4502, 0.4883, 0.7563], ["O", 0.9333, 0.5106, 0.8495], ["O", 0.358, 0.5094, 0.9147], ["O", 0.8478, 0.1751, 0.6638], ["N", 0.8335, 0.8475, 0.7133], ["Hf", 0.8518, 0.3405, 0.684], ["O", 0.335, 0.3279, 0.7146], ["O", 0.0001, 0.4797, 0.957], ["O", 0.1327, 0.4447, 0.8873], ["Hf", 0.9207, 0.1144, 0.8089], ["Hf", 0.7395, 0.4411, 0.8655], ["N", 0.338, 0.6716, 0.9572], ["Hf", 0.5154, 0.1607, 0.9323], ["O", 0.6602, 0.9826, 0.7117], ["O", 0.9076, 0.895, 0.8403], ["N", 0.3285, 0.6515, 0.6654], ["O", 0.0066, 0.5044, 0.6622], ["O", 0.6622, 0.1736, 0.9052], ["Hf", 0.8403, 0.0345, 0.9356], ["N", 0.8431, 0.2961, 0.7272], ["O", 0.9145, 0.7755, 0.7625], ["Hf", 0.18, 0.1662, 0.6917], ["O", 0.35, 0.0462, 0.7995], ["Hf", 0.4045, 0.7506, 0.7531], ["N", 0.1966, 0.8191, 0.859], ["N", 0.6801, 0.3352, 0.668], ["N", 0.4861, 0.6532, 0.7201], ["O", 0.0058, 0.1371, 0.7188], ["Hf", 0.1707, 0.4996, 0.9307], ["Hf", 0.314, 0.833, 0.9382], ["Mg", 0.9856, 0.6543, 0.9353], ["O", 0.148, 0.6634, 0.914], ["O", 0.4853, 0.1459, 0.7204], ["N", 0.1438, 0.8436, 0.9569], ["O", 0.5357, 0.9338, 0.7705], ["Hf", 0.5194, 0.3255, 0.6916], ["O", 0.7407, 0.2705, 0.8412], ["Hf", 0.567, 0.1031, 0.8186], ["O", 0.5019, 0.3279, 0.9139], ["Mg", 0.8293, 0.3217, 0.934], ["O", 0.2399, 0.3893, 0.7615], ["N", 0.4451, 0.8192, 0.9049], ["Mg", 0.4243, 0.1358, 0.7612], ["Hf", 0.9953, 0.8133, 0.6927], ["O", 0.5095, 0.499, 0.9603], ["O", 0.4472, 0.8935, 0.8294], ["N", 0.0739, 0.0884, 0.7862], ["Hf", 0.9221, 0.9572, 0.7551], ["O", 0.2213, 0.7306, 0.769], ["N", 0.4816, 0.9802, 0.6637], ["Hf", 0.1507, 0.6431, 0.6922], ["O", 0.0035, 0.0116, 0.6651], ["O", 0.7614, 0.9604, 0.8929], ["Hf", 0.3388, 0.3396, 0.9356], ["O", 0.4846, 0.1154, 0.8564], ["Mg", 0.6664, 0.4148, 0.7702], ["Hf", 0.5077, 0.7065, 0.928], ["O", 0.8063, 0.1579, 0.9616], ["N", 0.8174, 0.4906, 0.908], ["O", 0.8629, 0.5032, 0.7811], ["N", 0.3006, 0.3777, 0.8284], ["N", 0.0099, 0.3256, 0.7924], ["O", 0.9975, 0.0247, 0.9569], ["N", 0.3338, 0.0114, 0.91], ["Hf", 0.2267, 0.475, 0.8028], ["O", 0.8305, 0.6449, 0.9605], ["O", 0.663, 0.3285, 0.9593], ["N", 0.3436, 0.1649, 0.6677]]}, "definitions": "The barrier for holes is the channel's valence edge less the insulator's, and that for electrons is the insulator's conduction edge less the channel's. By our own rule, the glass's valence edge passes over one filled level for every 20 anions, which in oxides usually puts it 0.2 to 0.7 eV under the highest, and with nitrogen can put it further. Its conduction edge passes over up to as many empty levels that are spread over fewer than ten atoms.", "run_times": ["r²SCAN and HSE06 on the channel's crystal (4 atoms): 11 s on 16 vCPUs (Intel Xeon).", "melt, quench and vibrations of the glass with PET-MAD, 6 runs (103 atoms): 2,665 to 5,043 s each on 4 vCPUs (AMD EPYC).", "r²SCAN relaxation of the glass in the DFT code, 6 runs (103 atoms): 160 to 564 s each on 16 vCPUs (AMD EPYC, Intel Xeon).", "levels of the glass in the DFT code, once with HSE06 and twice with dielectric-dependent PBE0, 6 runs (103 atoms): 505 to 885 s each on 16 vCPUs (AMD EPYC, Intel Xeon).", "melt and quench of the insulator on the channel with PET-MAD, 10 runs (291 atoms): 1,194 to 2,089 s each on 16 vCPUs (AMD EPYC).", "r²SCAN relaxation of the stack in the DFT code, 10 runs (381 atoms): 440 to 851 s each on 16 vCPUs (AMD EPYC, Intel Xeon)."]}